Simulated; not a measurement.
{"formula": "C10H12CdN4O4", "space_group": "P-1", "property": "Seebeck coefficient against doping and temperature", "of": {"carriers": "electrons"}, "method": {"name": "Boltzmann equation at a constant relaxation time, on r²SCAN's bands with spin–orbit coupling and without rVV10", "program": "The DFT code and BoltzTraP2 26.3.1", "known_error": "In our only tests with gaps over 1 eV in r²SCAN, on three oxides and TiCoSb, whose gaps reach 2.2 eV, it fell short of all 14 measured coefficients, typically by a third. Our checks add no k-points between the lines that a note describes, so a value can occasionally be off by several times what they show, above all where many bands cross near an edge, as in a supercell."}, "notes": ["Each mass is that of one parabolic band with as many electrons and the same conductivity or Seebeck coefficient.", "While one sign of carrier conducts, the coefficient depends on how the relaxation time changes with energy, and not on its length. The second set of values has scattering in proportion to the density of states, which in doped crystals missed measurements by more, nearly always falling short, and sometimes had the wrong sign.", "The highest power factor is sought among the dopings of 10¹⁷ to 10²¹ per cm³ that give the coefficient the carriers' own sign, and leave the Fermi level within 0.5 eV of the gap.", "Doping only moves the Fermi level in the static crystal's bands, which is crude at 10²¹ per cm³. Phonon drag and polarons are left out, and whether the crystal can be so doped or so heated isn't calculated.", "The remaining notes are on the crystal's structure and ground state.", "The gap in r²SCAN+rVV10 is typically 20 to 30% too narrow, by our tests."], "caution": "Some of these results are doubtful; see the notes after them.", "structure": {"cell": {"a": 5.011, "b": 6.731, "c": 10.36, "alpha": 74.21, "beta": 84.81, "gamma": 68.72}, "sites": [["Cd", "1a", 0, 0, 0], ["C", "2i", 0.0427, 0.0159, 0.4304], ["C", "2i", 0.0324, 0.0615, 0.669], ["C", "2i", 0.2157, 0.133, 0.3636], ["C", "2i", 0.3647, 0.319, 0.9058], ["C", "2i", 0.456, 0.4723, 0.7907], ["O", "2i", 0.133, 0.2934, 0.8931], ["O", "2i", 0.4786, 0.7725, 0.9891], ["N", "2i", 0.0842, 0.0047, 0.2141], ["N", "2i", 0.2334, 0.1225, 0.2355], ["H", "2i", 0.1632, 0.1607, 0.6626], ["H", "2i", 0.3289, 0.6403, 0.7959], ["H", "2i", 0.3246, 0.2211, 0.3983], ["H", "2i", 0.3483, 0.1813, 0.1542], ["H", "2i", 0.3183, 0.5534, 0.2013], ["H", "2i", 0.5922, 0.5469, 0.3049]], "relaxed_in": "r²SCAN+rVV10", "starting_structure": "a measured one from the Crystallography Open Database"}, "values": {"net_doping_per_cm3": [1e+18, 1e+19, 1e+20, 1e+21], "seebeck_coefficient_microvolt_per_K": {"300 K": [-670, -472, -274, -86], "600 K": [-725, -527, -328, -130], "900 K": [-749, -550, -352, -149]}, "seebeck_coefficient_with_scattering_by_density_of_states_microvolt_per_K": {"300 K": [-653, -455, -260, -76], "600 K": [-718, -519, -321, -128], "900 K": [-748, -550, -351, -153]}, "seebeck_coefficient_by_axis_microvolt_per_K": {"best conducting": {"300 K": [-666, -467, -269, -87], "600 K": [-742, -544, -346, -151], "900 K": [-769, -570, -371, -169]}, "second": {"300 K": [-682, -484, -286, -85], "600 K": [-710, -512, -311, -102], "900 K": [-724, -526, -327, -118]}, "third": {"300 K": [-608, -410, -214, -66], "600 K": [-692, -494, -298, -122], "900 K": [-738, -540, -342, -154]}}, "conductivity_over_relaxation_time_1e18_per_ohm_m_s": {"300 K": [0.0059, 0.059, 0.58, 5.4], "600 K": [0.0052, 0.052, 0.52, 4.8], "900 K": [0.0046, 0.046, 0.46, 4.2]}, "conductivity_over_relaxation_time_by_axis_1e18_per_ohm_m_s": {"best conducting": {"300 K": [0.009, 0.09, 0.9, 8.0], "600 K": [0.0078, 0.078, 0.78, 7.8], "900 K": [0.0076, 0.076, 0.76, 7.4]}, "second": {"300 K": [0.0077, 0.077, 0.77, 7.7], "600 K": [0.0073, 0.073, 0.72, 6.1], "900 K": [0.0059, 0.059, 0.58, 4.8]}, "third": {"300 K": [0.00088, 0.0087, 0.079, 0.41], "600 K": [0.00053, 0.0053, 0.051, 0.39], "900 K": [0.00042, 0.0042, 0.041, 0.35]}}, "fermi_level_above_the_conduction_band_bottom_eV": {"300 K": [-0.14, -0.08, -0.02, 0.08], "600 K": [-0.33, -0.21, -0.09, 0.06], "900 K": [-0.54, -0.36, -0.17, 0.04]}, "conductivity_mass_in_electron_masses": {"300 K": [4.8, 4.8, 4.9, 5.2], "600 K": [5.4, 5.4, 5.4, 5.9], "900 K": [6.1, 6.1, 6.1, 6.7]}, "seebeck_mass_in_electron_masses": {"300 K": [3.9, 3.9, 3.8, 3.0], "600 K": [3.0, 3.0, 3.0, 2.5], "900 K": [2.4, 2.4, 2.4, 2.0]}, "highest_power_factor_over_relaxation_time_1e10_W_per_m_K2_s": {"300 K": 5.7, "600 K": 9.0, "900 K": 10}, "doping_at_that_power_factor_per_cm3": {"300 K": 3e+20, "600 K": 5e+20, "900 K": 6e+20}, "seebeck_coefficient_at_that_power_factor_microvolt_per_K": {"300 K": -171, "600 K": -182, "900 K": -190}, "gap_of_these_bands_eV": 4.17}, "ground_state": {"method": "r²SCAN+rVV10", "program": "dft", "energy_above_hull_meV_per_atom": 179, "magnetic_order": "none"}, "notes_on_the_results": {"notes": ["The bands have a gap of 4.17 eV, against a gap of 4.17 eV without spin–orbit coupling.", "Within 0.3 eV of their bottom, the conduction bands have minima at Γ (one valley).", "The sums count the calculated bands' states within 1.2 eV of the band edges, with BoltzTraP2's limit on the Fermi function's argument (fd._FD_XMAX) set to 60. For the second set, our script finds the mean squared velocity at each energy in bins of 0.005 meV, on up to eight randomly shifted k-meshes.", "BoltzTraP2 interpolated the bands from 292 k-points that symmetry leaves distinct, and misses further points near the edges by about 1 meV. The crystal's lattice planes lie up to 10.0 Å apart, so each k-point near a band edge was put on a line of 12 across the zone, at right angles to those planes. As a check, the sums were repeated with lines of half as many, and with a Fourier series that is smoother from one line to the next, each time with other random shifts. That changes the given tables of Seebeck coefficients and conductivities by 1% or less, with a coefficient's size taken as at least 86 μV/K and at most 500.", "The values without an axis are for grains of all orientations side by side. In so low a symmetry the axes are the conductivity's principal ones, which are found anew at each doping and temperature. It can conduct under 5% as well along the third as it does at best, so the coefficient there is of little use.", "The remaining notes are on the crystal's structure and ground state.", "Its volume ends 7% smaller and its cell's b ends 7% shorter than in the measured structure from which it began. The calculation leaves out thermal and zero-point expansion."]}, "run_times": {"this_property": ["r²SCAN single point (31 atoms, 30 k-points): 12 s on 4 vCPUs (AMD EPYC).", "r²SCAN single point (31 atoms, 144 k-points): 13 s on 16 vCPUs (AMD EPYC).", "r²SCAN single point with band energies, 2 runs (31 atoms, 30 k-points): 7 s (bands at 29 k-points) and 16 s (bands at 129 k-points) on 16 vCPUs (AMD EPYC).", "r²SCAN+SOC single point with band energies, 2 runs (31 atoms, 30 k-points): 20 s (bands at 40 k-points) and 30 s (bands at 74 k-points) on 16 vCPUs (AMD EPYC).", "r²SCAN+SOC single point with band energies (31 atoms, 30 k-points, bands at 224 k-points): 2.5 min on 16 vCPUs (Intel Xeon).", "BoltzTraP2, band interpolation and Boltzmann transport, 3 runs (31 atoms, 11 bands): from 13 s (292 irreducible k-points) to 15 s (148 irreducible k-points) on 4 vCPUs (AMD EPYC), summing to 42 s.", "BoltzTraP2, band interpolation and search for valleys (31 atoms, 11 bands, 74 irreducible k-points): 2 s on 4 vCPUs (Intel Xeon).", "Together these used 66 vCPU-minutes."]}}